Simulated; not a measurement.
{"film": "amorphous In–Ga oxide (In:Ga = 1:5)", "defect": "an added H₂ molecule", "method": "Plane-wave PAW DFT in our DFT code, at the one k-point (¼, ¼, ¼) and at the film's own fixed lattice. r²SCAN found the structures, with the middle of a smooth cutoff at 330 eV in the searches and then at 540 eV. HSE06, DD-PBE0 and HISS are single points at those structures, at 510 eV. DD-PBE0 has 1/ε∞ = 0.298 of exact exchange, by the film's calculated ε∞, and HISS is a double range-separated hybrid. An even number of electrons was relaxed without spin, and then tested for a lower magnetic state in r²SCAN, but in the hybrids only at saddles with a narrow gap. \"HSE06, relaxed\" is no single point, but has each structure converged again in HSE06. At each charge DFT relaxed starting structures about the site, and for a full shell that stayed there a learned potential proposed more. The lowest form at the site was taken, which needn't be the lowest in the cell. Where hops were searched, it then settled, step by step, into any lower minimum that it reaches with its electrons kept, either over less than 0.2 eV or, if that minimum is no hop away, by a way no higher than its lowest hop. Values are for the settled form unless they say otherwise. Only intact H₂ was searched, and a split pair may lie lower. Its turning is treated as a harmonic vibration, which is crude in a wide void. A formation energy has the Fermi level at the conduction edge, counts O from ½O₂ and H from ½H₂ at rest, and has Kumagai and Oba's correction for a charge's images. A level (q/q′) is the Fermi level at which those charges tie. Levels are counted from the same method's conduction edge in the perfect cell, with its atoms at rest, so a negative one is in the gap and a positive one in the band. A hop moves an O or H by over 1.5 Å to another site, or changes what an H is bonded to. It keeps any trapped electrons at every minimum and saddle on its way, and in r²SCAN has a barrier back of at least 0.15 eV. Its barrier is r²SCAN's highest saddle over the start, with no zero-point energy or correction for images. Where it has several, those within 0.1 eV of that one were tested too, and some lower ones, as where its prefactor is large. Its rate adds the waiting time over any of them that lengthens the wait by a quarter or more in some method. An untested one may still be the slowest. A rate is along that one way, and counts no time in any minimum but the start. A hop's end may fall further. A single hop may be undone, so these aren't the activation energies of diffusion. Rates are from harmonic transition-state theory with quantum modes and no thermal expansion, times Skodje and Truhlar's tunnelling factor for a parabolic barrier. A prefactor is one saddle's rate divided by exp(−barrier/kT), so it includes the zero-point energy, which the barrier leaves out. Every method's rate has r²SCAN's prefactor, in which any other mode within 15 cm⁻¹ of zero counts as 15. A site that has no such form, as one that traps nothing, has no value. A hop is a site's lowest of its sort in r²SCAN, even where the defect would sooner ionise. A site has no value where none of that sort was converged, and may have none where its search suggests a lower one, so those that have one needn't be typical. Nor has it one in a method in which the hop is shallow, with a filled level at its start or a counted saddle over the conduction edge or within 0.3 eV of it. Two sites of a cell that give the same values, as where they lead to one form, count once. Each quantity is over the sites that have it in all the methods shown, and a method that lacks over a fifth of its sites isn't shown. Sites are grouped by the metals about the vacant site, the hydroxyl's O or the hydride, and for a level about the O that was taken out.", "film's_making": "The film is modelled by 8 cubic, periodic and stoichiometric cells of 180 atoms, with no surface and no hydrogen of their own. A learned potential cooled each from a melt, at 10 K/ps from 1,900 to 700 K, at no pressure. r²SCAN relaxed the cells to zero pressure, though a cube keeps a shear stress of about 1 GPa, and aged them: it put a vacancy (neutral, and +2) or a proton at each O, or a hydride beside each metal atom, relaxed, undid that and relaxed again, and kept any form that was over 0.04 eV lower with no O–O or metal–metal bond. A wider search can still find lower ones. A sputtered or ALD film isn't made so, and its structure may differ.", "known_errors": {"levels": "At 34 sites r²SCAN's search was repeated with twice the effort and another seed. Of their 60 forms, 49 kept their energy within 0.05 eV. Seven came out lower, by up to 0.4 eV (about 30% of r²SCAN's gap), and four higher, by up to 0.75. Forms in five compositions were relaxed again in cells eight times as large, in r²SCAN at the lower cutoff and with no new search. Some bare vacancies then gave their electrons to the band, and fell by 0.4 to 1.5 eV (30% of r²SCAN's gap or more), so the small cell can hold forms that a film wouldn't. They were all three neutral ones whose filled level lay within 0.3 eV of the conduction edge, three of 13 from there to 0.7, and seven of nine at +1 within 0.6, but none of 13 deeper forms. With electrons kept at the defect, 39 levels moved by 0.05 eV (root mean square; 4% of that gap), and 81 formation energies by 0.06, but 20 others, in which more than five atoms move over 0.5 Å, by 0.18 (15%). At the same structures, 16 r²SCAN levels differed in VASP by 0.04 eV, and 40 formation energies by 0.07 (root mean squares; 3 and 5% of the gap). From each method's conduction edge, 29 levels lay on average 0.57 eV higher in r²SCAN than in the RPA with G₀W₀'s edge, and 0.40 higher in HSE06 (19 and 14% of G₀W₀'s gap). DD-PBE0's and HISS's differed from the RPA's by 2 and 5% of it (root mean squares), though their gaps are 17% wider.", "hops": "At 34 sites r²SCAN's search was repeated with twice the effort and another seed. Of their 50 lowest barriers, 37 stayed within 0.05 eV. The rest moved by a median of 24%, and three several-fold, mostly as the defect began in another form. At the full cutoff and with opposite finite differences, 12 hops' r²SCAN prefactors moved by 0.08 of a decade (root mean square; 20%), but the harmonic approximation itself wasn't tested. Converged again in cells eight times as large, in r²SCAN at the lower cutoff, 61 barriers moved by 0.10 eV (root mean square; 12% of their mean), and most where the defect rearranges the film widely. Nine more had saddles whose filled level lay over r²SCAN's conduction edge or within 0.3 eV of it, and at least four of those ionised. Even with their electrons kept at the defect, the nine fell by 25% on average (17% in HSE06 at those structures), and two by over 75%. At the same structures, 31 r²SCAN barriers differed in VASP by 0.05 eV (root mean square; 6%). Against the RPA at the same structures, 36 barriers of defects with H were on average 12% lower in r²SCAN, and 7 to 8% in HSE06 and DD-PBE0, while HISS's scattered by 12%. For 24 of bare vacancies, the root mean square difference was 5% in HSE06 and DD-PBE0, 10% in r²SCAN and 14% in HISS."}, "lab_check": {"levels": "We found no measured energy of H₂ in such a film, so that is unchecked. In crystalline ZnO, r²SCAN's harmonic H–H stretch was 1.4% under the one that measured lines imply.", "hops": "We found no measured barrier or rate that is known to be this defect's, so these values are unchecked. Models of films' anneals and transistors' drift that were built on like calculations have missed their tests against measurements."}, "density_g/cm³": 5.5, "sites": "8 in 8 cells, each chosen beside its cell's widest void", "mean_gap_eV": {"r²SCAN": 2.0, "HSE06": 3.12, "DD-PBE0": 4.31, "HISS": 4.13, "HSE06, relaxed": 3.16}, "the formation energy at charge 0, where H₂ stays whole, in eV": {"sites": 7, "mean": {"r²SCAN": 0.16, "HSE06": 0.26, "DD-PBE0": 0.25, "HISS": 0.21, "HSE06, relaxed": 0.27}, "standard_deviation": {"r²SCAN": 0.07, "HSE06": 0.07, "DD-PBE0": 0.07, "HISS": 0.07, "HSE06, relaxed": 0.07}, "least": {"r²SCAN": 0.08, "HSE06": 0.17, "DD-PBE0": 0.16, "HISS": 0.12, "HSE06, relaxed": 0.17}, "most": {"r²SCAN": 0.28, "HSE06": 0.39, "DD-PBE0": 0.36, "HISS": 0.33, "HSE06, relaxed": 0.4}}, "the barrier of the lowest hop found at charge 0 (H₂ moves to another place), in eV": {"sites": 7, "mean": {"r²SCAN": 0.98, "HSE06": 0.96, "DD-PBE0": 0.96, "HISS": 0.97, "HSE06, relaxed": 0.96}, "standard_deviation": {"r²SCAN": 0.36, "HSE06": 0.36, "DD-PBE0": 0.37, "HISS": 0.39, "HSE06, relaxed": 0.36}, "least": {"r²SCAN": 0.56, "HSE06": 0.53, "DD-PBE0": 0.53, "HISS": 0.53, "HSE06, relaxed": 0.53}, "most": {"r²SCAN": 1.65, "HSE06": 1.63, "DD-PBE0": 1.65, "HISS": 1.72, "HSE06, relaxed": 1.63}}, "log10 of the rate per second of the lowest hop found at charge 0 (H₂ moves to another place), at 100 °C": {"sites": 7, "mean": {"r²SCAN": -1.4, "HSE06": -1.2, "DD-PBE0": -1.2, "HISS": -1.3, "HSE06, relaxed": -1.3}, "standard_deviation": {"r²SCAN": 5.1, "HSE06": 5.1, "DD-PBE0": 5.2, "HISS": 5.4, "HSE06, relaxed": 5.1}}, "log10 of the rate per second of the lowest hop found at charge 0 (H₂ moves to another place), at 250 °C": {"sites": 7, "mean": {"r²SCAN": 2.5, "HSE06": 2.6, "DD-PBE0": 2.7, "HISS": 2.6, "HSE06, relaxed": 2.6}, "standard_deviation": {"r²SCAN": 3.7, "HSE06": 3.7, "DD-PBE0": 3.7, "HISS": 3.9, "HSE06, relaxed": 3.7}}, "log10 of the rate per second of the lowest hop found at charge 0 (H₂ moves to another place), at 400 °C": {"sites": 7, "mean": {"r²SCAN": 4.6, "HSE06": 4.8, "DD-PBE0": 4.8, "HISS": 4.7, "HSE06, relaxed": 4.7}, "standard_deviation": {"r²SCAN": 2.9, "HSE06": 2.9, "DD-PBE0": 2.9, "HISS": 3.1, "HSE06, relaxed": 2.9}}, "the barrier of the lowest hop found at charge 0 (from H₂ to one H on metal and a hydroxyl), in eV": {"sites": 7, "mean": {"r²SCAN": 0.81, "HSE06": 0.84, "DD-PBE0": 0.88, "HISS": 0.98, "HSE06, relaxed": 0.85}, "standard_deviation": {"r²SCAN": 0.23, "HSE06": 0.22, "DD-PBE0": 0.23, "HISS": 0.23, "HSE06, relaxed": 0.22}, "least": {"r²SCAN": 0.58, "HSE06": 0.64, "DD-PBE0": 0.69, "HISS": 0.8, "HSE06, relaxed": 0.64}, "most": {"r²SCAN": 1.22, "HSE06": 1.27, "DD-PBE0": 1.32, "HISS": 1.46, "HSE06, relaxed": 1.26}}, "log10 of the rate per second of the lowest hop found at charge 0 (from H₂ to one H on metal and a hydroxyl), at 100 °C": {"sites": 7, "mean": {"r²SCAN": 2.1, "HSE06": 1.7, "DD-PBE0": 1.3, "HISS": -0.1, "HSE06, relaxed": 1.7}, "standard_deviation": {"r²SCAN": 2.6, "HSE06": 2.6, "DD-PBE0": 2.6, "HISS": 2.7, "HSE06, relaxed": 2.6}}, "log10 of the rate per second of the lowest hop found at charge 0 (from H₂ to one H on metal and a hydroxyl), at 250 °C": {"sites": 7, "mean": {"r²SCAN": 5.0, "HSE06": 4.7, "DD-PBE0": 4.4, "HISS": 3.4, "HSE06, relaxed": 4.7}, "standard_deviation": {"r²SCAN": 1.8, "HSE06": 1.8, "DD-PBE0": 1.8, "HISS": 1.9, "HSE06, relaxed": 1.8}}, "log10 of the rate per second of the lowest hop found at charge 0 (from H₂ to one H on metal and a hydroxyl), at 400 °C": {"sites": 7, "mean": {"r²SCAN": 6.6, "HSE06": 6.4, "DD-PBE0": 6.1, "HISS": 5.3, "HSE06, relaxed": 6.3}, "standard_deviation": {"r²SCAN": 1.4, "HSE06": 1.4, "DD-PBE0": 1.4, "HISS": 1.5, "HSE06, relaxed": 1.4}}}